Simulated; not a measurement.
{"formula": "InS", "space_group": "Pnnm", "property": "large polarons", "method": {"name": "r²SCAN, by Fröhlich's model and Feynman's solution of it, from the band masses, the Born charges and the vibrations at Γ", "program": "dft", "known_error": "In our tests on six simple semiconductors and halides, the electrons' coupling lay within 20% of the value that follows from measurements in five (listed by Devreese, arXiv:cond-mat/0004497) and was half of it in CuCl (whose measured phonon we took from memory), and holes, edges of d or f bands and compounds of Pb, Bi or Po weren't tested."}, "notes": ["Spin–orbit coupling is left out. Where the edge is made of the p, d or f levels of In, it can change a mass severalfold, and the other values change with the mass.", "Masses are in electron masses, at the polar phonons' energy from each band edge, and α is the Fröhlich coupling. The model leaves out short-range forces, which can trap a carrier whatever its α.", "Here k is in the reciprocal vectors of the cell that is given.", "The remaining notes are on the crystal's structure and ground state.", "The gap in r²SCAN is typically 20 to 30% too narrow, by our tests."], "values": {"electron_frohlich_coupling": 0.741, "electron_polaron_binding_meV": 24, "electron_polaron_mass_m_e": 0.43, "hole_frohlich_coupling": 0.88, "hole_polaron_binding_meV": 29, "hole_polaron_mass_m_e": 0.69, "mean_longitudinal_polar_phonon_meV": 33}, "structure": {"cell": {"a": 4.707, "b": 10.658, "c": 3.963}, "sites": [["In", "4g", 0.124, 0.1194, 0], ["S", "4g", 0.042, 0.6553, 0]], "relaxed_in": "r²SCAN", "starting_structure": "a calculated one from the Materials Project"}, "ground_state": {"method": "r²SCAN", "program": "dft", "energy_above_hull_meV_per_atom": 0, "magnetic_order": "none"}, "notes_on_the_results": {"notes": ["ε∞ is 7.84 and ε₀ is 13.6, and 1/ε∞ − 1/ε₀, as a mean over directions, is 0.0550. The longitudinal polar modes that screen most lie between 24 and 40 meV.", "Electrons, at a point near k = (0, 0.28, 0): the conductivity mass is 0.37, and α uses ⟨√m⟩² = 0.40. Summed over the polar modes, α is 0.74, and with a mean phonon of 33 meV the length √(ħ/2mω) is 17.0 Å. The polaron is bound by 24.4 meV, and its mass is 0.43. By direction and band, the masses run from about 0.22 to 0.74 or more, so one mass stands for them only roughly.", "Holes, at a point near k = (0.34, 0, 0): the conductivity mass is 0.58, and α uses ⟨√m⟩² = 0.62. Summed over the polar modes, α is 0.88, and with a mean phonon of 33 meV the length √(ħ/2mω) is 13.6 Å. The polaron is bound by 29.3 meV, and its mass is 0.69. With the band's anisotropy, the coupling is taken to add to the polaron's mass as α = 1.01 would in a round band. By direction and band, the masses run from about 0.34 to 1.2 or more, so one mass stands for them only roughly.", "The remaining notes are on the crystal's structure and ground state.", "The crystal's relaxation began in space group P2_1/c with 8 atoms in the primitive cell, and ended within 0.03 Å of the higher symmetry of space group Pnnm."]}, "run_times": {"this_property": ["r²SCAN DFPT Γ-point phonons, permittivity and Born charges with their ground state (8 atoms, 80 k-points, 320-point k-mesh for the field's response in a reduced basis): 2.2 min on 16 vCPUs (AMD EPYC).", "r²SCAN single point with band energies, 4 runs (8 atoms, 48 k-points): from 6 s (bands at 1 k-point) to 19 s (bands at 99 k-points) on 4 vCPUs (AMD EPYC), summing to 48 s.", "Together these used 39 vCPU-minutes."]}}